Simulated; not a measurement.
{"title": "In(CH₃)₃(g) + H* → In(CH₃)₂* + CH₄(g), at a surface N adatom on H-covered InN(0001)-2×2 with N adatoms", "sort": "exchange with a surface group", "process": "epitaxy on InN from the vapour, or its doping, pretreatment or contamination", "equation": "In(CH₃)₃(g) + H* → In(CH₃)₂* + CH₄(g)", "surface": "H-covered InN(0001)-2×2 with N adatoms: the face that ends in In, with one adatom over a hollow and one rest atom in each 2×2 unit. Each dangling bond bears H. The site is a surface N atom. In the equation, * marks a group on the surface.", "molecules": ["trimethylindium"], "series": [{"series": "exchange with a surface group, as the crystal changes (reaction: In(CH₃)₃(g) + H* → In(CH₃)₂* + CH₄(g); face: (0001)-2×2 with N adatoms; cover of the other sites: H; at a surface N adatom)", "what_changes": "the crystal", "here": "InN"}, {"series": "exchange with a surface group, as the reaction changes (crystal: InN; face: (0001)-2×2 with N adatoms; cover of the other sites: H; at a surface N adatom)", "what_changes": "the reaction", "here": "In(CH₃)₃(g) + H* → In(CH₃)₂* + CH₄(g)"}, {"series": "exchange with a surface group, as the face changes (reaction: In(CH₃)₃(g) + H* → In(CH₃)₂* + CH₄(g); crystal: InN; cover of the other sites: H)", "what_changes": "the face", "here": "(0001)-2×2 with N adatoms, at a surface N adatom"}], "method": {"slab": "The slab has 8 atomic layers, and was built at the bulk's r²SCAN+rVV10 lattice constants. Its lowest two layers are held, as is the underside's ending of H on three dangling bonds in four and BF₃ on the fourth. The top's reconstruction and cover were chosen, and weren't tested against others. For this record DFT relaxed all but the 45 held atoms of the slab's 126 (In₄₈B₃N₅₁H₁₅F₉), in a periodic cell of 12.25 by 12.25 Å at 120° (1.30 nm²) that is 30 Å high.", "dft": "Plane-wave PAW DFT in our DFT code, with a cutoff of 570 eV (around which the plane waves fade out), a 2×2 mesh of k-points shifted from Γ by 0.5 and 0.5 of a step, Gaussian smearing of 0.02 eV and a dipole correction. Each gas is one molecule in a box, at the same cutoff. Structures were converged on r²SCAN+rVV10's own forces, to 0.03 eV/Å unless a doubt says otherwise, by our optimiser, in which a learned potential only chooses the next point. Each energy is then a single point with a search for lower electronic states, magnetic ones included. The values in HSE06-D3(BJ), rev-vdW-DF2 and RPBE are such single points on r²SCAN+rVV10's structures, and not those methods' own minima or saddles. RPBE has no dispersion term, so can put a state that dispersion binds, as it does a large adsorbed molecule, far too high.", "search": "Paths were searched with the potential PET-MAD (PET-MAD-S 1.6, learned from r²SCAN without spin), with D3(BJ) added. From 1 choice of reacting atoms it relaxed 112 poses with the bonds half made, tried to climb from 16 of them to saddles, and drove the bonds from 10 other starts, and found 25 paths, repeats included. 3 of the lowest paths were then tried in DFT. The record gives one that runs downhill from the gas if there is one, and otherwise the lowest, preferring those without side reactions. Each saddle has a negative curvature in DFT, and was followed down on both sides. A lower path, or another reaction altogether, may exist. Any barrier between the gas and the path's start wasn't searched for in DFT.", "zero_point_terms": "They are harmonic, from the vibrations of 18 atoms at and around the reacting bonds, with all the others held. Each is for r²SCAN+rVV10's own states, and needn't suit a method whose value is between others.", "warnings": "The optimiser's points go through the program's interface for dynamics, which can warn of a trajectory's energy whenever the search jumps to an unrelated structure. A real change of electronic state at a given structure shows against its single point, and is then listed as a doubt."}, "known_errors": ["This sort of step hasn't been checked against measurements. Where 17 of our saddles' energies from the gas were set against experiments, mostly for small molecules on silicon and metals, r²SCAN+rVV10 was off by 0.38 eV on average (70% of their mean size), and too low in 16. On the same structures the error was 0.30 eV (55%) in rev-vdW-DF2, 0.28 eV (51%) in RPBE.", "In 94 random steps of this kind, a second search with two to four times the tries found a path more than 0.1 eV lower, or one with no barrier, in 6, where barriers averaged 1.0 eV. Six slower ones hadn't ended, and neither search can find a mechanism that wasn't among its routes.", "On our structures, mostly of non-metals, VASP's single points repeated 133 of r²SCAN+rVV10's barriers to 0.008 eV on average (1% of their mean size), and 159 reaction energies to 0.012 eV (1%). A finer k-mesh moved such values by under 0.01 eV on average (under 1%), and by 0.17 eV at most.", "Energies are electronic ones, extrapolated to no smearing, with no zero-point, thermal or entropy terms and no spin–orbit coupling. They hold for this slab and coverage, and the slab's size wasn't varied for this case."], "reacting_bonds": {"site_and_mechanism": "the molecule's C atom bonds to the surface group's H atom, and the rest of the molecule stays on the surface", "bonds_to_form": ["C128–H125"], "bonds_to_break": ["In127–C128", "N119–H125"], "pairs_that_the_search_drew_together": ["In127–N119"]}, "outcome": "One saddle was found on the path.", "values": [{"quantity": "barrier", "definition": "The energy of the saddle less that of the path's start.", "eV": {"r²SCAN+rVV10": 1.18, "HSE06-D3(BJ)": 1.21, "rev-vdW-DF2": 0.99, "RPBE": 0.82}, "agreement": "The slab's 3 methods with dispersion span 0.22 eV, or 19% of r²SCAN+rVV10's value.", "zero_point_term_to_add_eV": {"r²SCAN+rVV10": -0.09}}, {"quantity": "saddle's energy from the gas", "definition": "The energy of the saddle less that of the reactants apart. It's negative where the saddle lies below the gas's level.", "eV": {"r²SCAN+rVV10": 0.36, "HSE06-D3(BJ)": 0.34, "rev-vdW-DF2": 0.52, "RPBE": 1.36}, "agreement": "The slab's 3 methods with dispersion agree on the sign, and span 0.18 eV, or 50% of r²SCAN+rVV10's value. RPBE, without dispersion, has the same sign as r²SCAN+rVV10.", "zero_point_term_to_add_eV": {"r²SCAN+rVV10": -0.09}}, {"quantity": "reverse barrier", "definition": "The energy of the saddle less that of the path's end.", "eV": {"r²SCAN+rVV10": 1.46, "HSE06-D3(BJ)": 1.52, "rev-vdW-DF2": 1.5, "RPBE": 1.7}, "agreement": "The slab's 3 methods with dispersion span 0.06 eV, or 4% of r²SCAN+rVV10's value.", "zero_point_term_to_add_eV": {"r²SCAN+rVV10": -0.13}}, {"quantity": "largest rise", "definition": "Each method's own largest rise from one state to a later one, between the reactants and the products, among the states that it calculated. In r²SCAN+rVV10 it's from the path's start to the saddle.", "eV": {"r²SCAN+rVV10": 1.18, "HSE06-D3(BJ)": 1.21, "rev-vdW-DF2": 0.99, "RPBE": 1.36}, "agreement": "The slab's 3 methods with dispersion span 0.22 eV, or 19% of r²SCAN+rVV10's value.", "zero_point_term_to_add_eV": {"r²SCAN+rVV10": -0.09}}, {"quantity": "adsorption energy", "definition": "The energy of the path's start less that of the reactants apart. It's negative where the gas binds, before it reacts. Only places near the reacting sites were searched.", "eV": {"r²SCAN+rVV10": -0.82, "HSE06-D3(BJ)": -0.87, "rev-vdW-DF2": -0.47, "RPBE": 0.54}, "agreement": "The slab's 3 methods with dispersion agree on the sign, and span 0.40 eV, or 49% of r²SCAN+rVV10's value. RPBE, without dispersion, has the opposite sign to r²SCAN+rVV10.", "zero_point_term_to_add_eV": {"r²SCAN+rVV10": 0.0}}, {"quantity": "reaction energy", "definition": "The energy of the products apart less that of the reactants apart. It's negative where the step releases energy. The surface after was relaxed from this path's end, and may not be in its lowest form.", "eV": {"r²SCAN+rVV10": -0.85, "HSE06-D3(BJ)": -0.9, "rev-vdW-DF2": -0.78, "RPBE": -0.43}, "agreement": "The slab's 3 methods with dispersion agree on the sign, and span 0.12 eV, or 14% of r²SCAN+rVV10's value. RPBE, without dispersion, has the same sign as r²SCAN+rVV10.", "zero_point_term_to_add_eV": {"r²SCAN+rVV10": 0.0}}, {"quantity": "reaction energy before anything leaves", "definition": "The energy of the path's end less that of the reactants apart.", "eV": {"r²SCAN+rVV10": -1.1, "HSE06-D3(BJ)": -1.18, "rev-vdW-DF2": -0.98, "RPBE": -0.34}, "agreement": "The slab's 3 methods with dispersion agree on the sign, and span 0.20 eV, or 18% of r²SCAN+rVV10's value. RPBE, without dispersion, has the same sign as r²SCAN+rVV10.", "zero_point_term_to_add_eV": {"r²SCAN+rVV10": 0.04}}, {"quantity": "desorption energy of what leaves", "definition": "The energy of the products apart less that of the path's end. It includes the surface's relaxation afterwards, and no barrier to it was searched for.", "eV": {"r²SCAN+rVV10": 0.25, "HSE06-D3(BJ)": 0.28, "rev-vdW-DF2": 0.2, "RPBE": -0.09}, "agreement": "The slab's 3 methods with dispersion agree on the sign, and span 0.08 eV, or 32% of r²SCAN+rVV10's value. RPBE, without dispersion, has the opposite sign to r²SCAN+rVV10.", "zero_point_term_to_add_eV": {"r²SCAN+rVV10": -0.04}}], "rate_constants": {"about": "log₁₀ of rates in s⁻¹ over one saddle at one site, by harmonic transition-state theory. Each takes its method's energies, and r²SCAN+rVV10's quantum vibrations of the atoms that the zero-point terms cover, with those under 50 cm⁻¹ raised to that. The spread is that of the methods with dispersion. It isn't the whole error, since tunnelling, other paths, anharmonic motion and the other atoms' entropy are left out. None is given where a barrier is too low for the theory, or from a molecule that the method binds by under 3kT. They haven't been checked against measurements, and aren't rates of growth or etching.", "tables": [{"of": "From the gas over the saddle. It's for a free site and an ideal gas at 1 Torr, and holds while adsorbed molecules mostly desorb again. None is given where they would mostly fill the site.", "rates": [{"celsius": 400, "log10_per_second": {"r²SCAN+rVV10": -2.0, "HSE06-D3(BJ)": -1.9, "rev-vdW-DF2": -3.2, "RPBE": -9.5}, "spread_in_decades": 1.3}, {"celsius": 550, "log10_per_second": {"r²SCAN+rVV10": -1.5, "HSE06-D3(BJ)": -1.4, "rev-vdW-DF2": -2.5, "RPBE": -7.6}, "spread_in_decades": 1.1}, {"celsius": 700, "log10_per_second": {"r²SCAN+rVV10": -1.1, "HSE06-D3(BJ)": -1.0, "rev-vdW-DF2": -1.9, "RPBE": -6.3}, "spread_in_decades": 0.9}]}, {"of": "From the path's start over the saddle. The molecule can desorb instead, so this doesn't rank gases by how readily they react.", "rates": [{"celsius": 400, "log10_per_second": {"r²SCAN+rVV10": 4.4, "HSE06-D3(BJ)": 4.2, "rev-vdW-DF2": 5.9, "RPBE": null}, "spread_in_decades": 1.7}, {"celsius": 550, "log10_per_second": {"r²SCAN+rVV10": 5.9, "HSE06-D3(BJ)": 5.7, "rev-vdW-DF2": 7.1, "RPBE": null}, "spread_in_decades": 1.4}, {"celsius": 700, "log10_per_second": {"r²SCAN+rVV10": 7.0, "HSE06-D3(BJ)": 6.8, "rev-vdW-DF2": 8.0, "RPBE": null}, "spread_in_decades": 1.2}]}, {"of": "Backwards from the path's end over the saddle. The molecule can desorb instead, so this doesn't rank gases by how readily they react.", "rates": [{"celsius": 400, "log10_per_second": {"r²SCAN+rVV10": 0.9, "HSE06-D3(BJ)": 0.5, "rev-vdW-DF2": null, "RPBE": null}}, {"celsius": 550, "log10_per_second": {"r²SCAN+rVV10": 2.8, "HSE06-D3(BJ)": 2.4, "rev-vdW-DF2": null, "RPBE": null}}]}]}, "states": {"about": "All of these are r²SCAN+rVV10's, unless a key names another method. An atom's number is its place in the cell, and a bonded neighbour is any atom within about 1.3 times the sum of the covalent radii, which at a saddle can be a mere contact. Energies count from the surface before the step, with any arriving gas far away. An imaginary wavenumber is from DFT's curvature along a direction that the optimiser's model gave, so its size is a lower limit. Stiff vibrations are the harmonic ones above 1300 cm⁻¹, of the atoms around the reacting bonds alone. A slab's gap and edges are those of the whole thin slab at its k-points, surface states and underside included, so they aren't the material's own. Those points omit Γ, so they can overstate even the slab's gap, and serve only to compare states. Where a molecule has no bound empty level, its LUMO is a state of its box. The dipole is the whole cell's, and is positive where its positive end is on top.", "in_order": [{"state": "the surface before the step", "is": "a minimum", "lengths_Å": {"N119–H125": 1.02}, "stiff_vibrations_per_cm": [3474], "bonded_neighbours_Å": {"N119": "H125 1.02, In10 2.25, In7 2.26, In6 2.26", "H125": "N119 1.02"}, "bader_charges_e": {"N119": -1.35, "H125": 0.35}, "gap_eV": {"r²SCAN+rVV10": 1.17, "HSE06-D3(BJ)": 1.77}, "band_edges_from_the_vacuum_eV": {"r²SCAN+rVV10": {"highest_filled": -5.23, "lowest_empty": -4.07}, "HSE06-D3(BJ)": {"highest_filled": -5.61, "lowest_empty": -3.83}}, "dipole_e_Å": 1.78}, {"state": "the arriving gas", "is": "a molecule of InC₃H₉", "lengths_Å": {"In127–C128": 2.17}, "bonded_neighbours_Å": {"In127": "C128 2.17, C132 2.17, C136 2.17", "C128": "H130 1.09, H131 1.09, H129 1.09, In127 2.17"}, "bader_charges_e": {"In127": 1.23, "C128": -0.38}, "homo_lumo_gap_eV": {"r²SCAN+rVV10": 4.76, "HSE06-D3(BJ)": 5.4}}, {"state": "the path's start", "is": "a minimum", "energy_eV": -0.82, "lengths_Å": {"C128–H125": 2.67, "In127–C128": 2.18, "N119–H125": 1.03, "In127–N119": 2.44}, "bonded_neighbours_Å": {"N119": "H125 1.03, In10 2.30, In7 2.31, In6 2.36, In127 2.44", "H125": "N119 1.03", "In127": "C128 2.18, C136 2.20, C132 2.20, N119 2.44", "C128": "H129 1.09, H131 1.09, H130 1.09, In127 2.18"}, "bader_charges_e": {"N119": -1.43, "H125": 0.34, "In127": 1.29, "C128": -0.39, "sum over the atoms from the gas": -0.11}, "gap_eV": {"r²SCAN+rVV10": 1.2, "HSE06-D3(BJ)": 1.81}, "dipole_e_Å": 1.58}, {"state": "the saddle", "is": "a saddle", "energy_eV": 0.36, "lengths_Å": {"C128–H125": 1.44, "In127–C128": 2.48, "N119–H125": 1.33, "In127–N119": 2.29}, "angles_deg": {"In127–C128–H125": 54, "N119–H125–C128": 174}, "imaginary_wavenumber_per_cm": 1469, "bonded_neighbours_Å": {"N119": "H125 1.33, In10 2.26, In7 2.26, In127 2.29, In6 2.34", "H125": "N119 1.33, In127 2.01", "In127": "H125 2.01, C136 2.15, C132 2.15, C128 2.48, N119 2.29", "C128": "H131 1.09, H130 1.09, H129 1.10, In127 2.48"}, "bader_charges_e": {"N119": -1.48, "H125": 0.35, "In127": 1.34, "C128": -0.4}, "gap_eV": {"r²SCAN+rVV10": 0.75, "HSE06-D3(BJ)": 1.35}, "dipole_e_Å": 1.78}, {"state": "the path's end", "is": "a minimum", "energy_eV": -1.1, "lengths_Å": {"C128–H125": 1.09, "In127–C128": 3.54, "N119–H125": 3.55, "In127–N119": 2.08}, "bonded_neighbours_Å": {"N119": "In127 2.08, In7 2.24, In10 2.24, In6 2.27", "H125": "C128 1.09", "In127": "N119 2.08, C136 2.16, C132 2.16", "C128": "H130 1.09, H129 1.09, H131 1.09, H125 1.09"}, "bader_charges_e": {"N119": -1.49, "H125": 0.0, "In127": 1.3, "C128": -0.02}, "gap_eV": {"r²SCAN+rVV10": 1.17, "HSE06-D3(BJ)": 1.77}, "dipole_e_Å": 1.89}, {"state": "the surface after the step", "is": "a minimum", "lengths_Å": {"In127–N119": 2.08}, "bonded_neighbours_Å": {"N119": "In127 2.08, In7 2.25, In10 2.25, In6 2.27", "In127": "N119 2.08, C136 2.16, C132 2.17"}, "bader_charges_e": {"N119": -1.49, "In127": 1.3}, "gap_eV": {"r²SCAN+rVV10": 1.16, "HSE06-D3(BJ)": 1.77}, "band_edges_from_the_vacuum_eV": {"r²SCAN+rVV10": {"highest_filled": -5.11, "lowest_empty": -3.95}, "HSE06-D3(BJ)": {"highest_filled": -5.5, "lowest_empty": -3.73}}, "dipole_e_Å": 1.86}, {"state": "the leaving gas", "is": "a molecule of CH₄", "lengths_Å": {"C128–H125": 1.09}, "bonded_neighbours_Å": {"H125": "C128 1.09", "C128": "H130 1.09, H129 1.09, H125 1.09, H131 1.09"}, "bader_charges_e": {"H125": -0.01, "C128": 0.02}, "homo_lumo_gap_eV": {"r²SCAN+rVV10": 9.74, "HSE06-D3(BJ)": 10.18}}]}, "structures": {"about": "Positions in Å of the reacting groups and the atoms that hold them, with the vacuum along +z. The slab is periodic in its plane, so two bonded atoms may be printed a cell apart. The minima and saddles are r²SCAN+rVV10's.", "the path's start": "In6 4.01 3.68 17.19; In7 1.16 5.30 17.33; In10 4.03 6.96 17.33; N119 3.08 5.31 18.61; H125 3.37 4.84 19.48; In127 2.25 6.70 20.45; C128 2.99 5.42 22.05; H129 2.73 5.84 23.03; H130 2.55 4.43 21.99; H131 4.08 5.33 22.01; C132 0.08 6.50 20.10; H133 -0.44 6.86 21.00; H134 -0.29 7.11 19.27; H135 -0.21 5.46 19.96; C136 3.49 8.49 20.10; H137 3.41 9.14 20.97; H138 4.55 8.21 20.00; H139 3.18 9.08 19.24", "the saddle": "In6 3.99 3.71 17.27; In7 1.19 5.31 17.28; In10 4.00 6.94 17.29; N119 3.02 5.38 18.59; H125 3.32 4.85 19.78; In127 2.38 6.47 20.50; C128 3.58 4.39 21.12; H129 3.32 4.70 22.14; H130 3.15 3.39 21.00; H131 4.67 4.33 21.08; C132 0.30 5.95 20.78; H133 -0.04 6.13 21.80; H134 -0.31 6.56 20.11; H135 0.17 4.90 20.54; C136 3.85 8.01 20.82; H137 3.84 8.40 21.83; H138 4.83 7.59 20.61; H139 3.65 8.83 20.13", "the path's end": "In6 3.99 3.70 17.29; In7 1.19 5.31 17.29; In10 4.00 6.93 17.30; N119 3.05 5.33 18.56; H125 3.56 2.15 20.04; In127 2.92 5.34 20.64; C128 4.54 2.19 20.52; H129 4.41 2.53 21.55; H130 4.98 1.20 20.52; H131 5.20 2.88 20.00; C132 0.98 4.65 21.31; H133 0.92 4.52 22.39; H134 0.24 5.38 21.00; H135 0.77 3.70 20.81; C136 4.67 6.12 21.64; H137 4.66 5.93 22.71; H138 5.56 5.68 21.20; H139 4.71 7.20 21.48"}, "run_times": ["relaxations with the learned potential PET-MAD and D3(BJ) (126 atoms): 28 s on 8 vCPUs (Intel Xeon).", "search for the step's paths with the learned potential PET-MAD and D3(BJ) (139 atoms): 2,651 s on 16 vCPUs (Intel Xeon).", "r²SCAN+rVV10 relaxation in our DFT code, with the learned potential PET-MAD choosing the steps, 3 runs (126 to 139 atoms): 95 to 293 s each on 16 vCPUs (AMD EPYC, Intel Xeon).", "r²SCAN+rVV10 single point in our DFT code, with a search for lower electronic states, 6 runs (126 to 139 atoms): 188 to 1,007 s each on 16 vCPUs (AMD EPYC, Intel Xeon).", "r²SCAN+rVV10 relaxation of a molecule in our DFT code, with the learned potential PET-MAD choosing the steps, 2 runs (5 to 13 atoms): 15 to 29 s each on 8 vCPUs (AMD EPYC).", "r²SCAN+rVV10 single point of a molecule in our DFT code, with a search for lower electronic states, 2 runs (5 to 13 atoms): 17 to 27 s each on 8 vCPUs (AMD EPYC).", "r²SCAN+rVV10 search for saddles and their ends in our DFT code, with the learned potential PET-MAD choosing the steps (139 atoms): 4,600 s on 16 vCPUs (Intel Xeon).", "rev-vdW-DF2 single point of a molecule in our DFT code, with a search for lower electronic states, 2 runs (5 to 13 atoms): 16 to 19 s each on 8 vCPUs (AMD EPYC).", "RPBE single point of a molecule in our DFT code, with a search for lower electronic states, 2 runs (5 to 13 atoms): 8 to 12 s each on 8 vCPUs (AMD EPYC, AMD EPYC 9755).", "HSE06-D3(BJ) single point of a molecule in our DFT code, with a search for lower electronic states, 2 runs (5 to 13 atoms): 18 to 27 s each on 8 vCPUs (AMD EPYC).", "rev-vdW-DF2 single point in our DFT code, with a search for lower electronic states (126 atoms): 379 s on 16 vCPUs (Intel Xeon).", "RPBE single point in our DFT code, with a search for lower electronic states (126 atoms): 162 s on 16 vCPUs (AMD EPYC).", "HSE06-D3(BJ) single point in our DFT code, with a search for lower electronic states (126 atoms): 1,490 s on 16 vCPUs (AMD EPYC).", "rev-vdW-DF2 single points on 4 structures in our DFT code, with a search for lower electronic states (139 atoms): 991 s on 16 vCPUs (AMD EPYC).", "RPBE single points on 4 structures in our DFT code, with a search for lower electronic states (139 atoms): 963 s on 16 vCPUs (Intel Xeon 6975P-C).", "HSE06-D3(BJ) single points on 4 structures in our DFT code, with a search for lower electronic states (139 atoms): 169 s on one H100.", "r²SCAN+rVV10 force constants by finite differences in our DFT code, 5 runs (126 to 139 atoms): 1,414 to 4,448 s each on 16 vCPUs (AMD EPYC, Intel Xeon).", "r²SCAN+rVV10 force constants by finite differences in our DFT code, 2 runs (5 to 13 atoms): 204 to 249 s each on 8 vCPUs (AMD EPYC, Intel Xeon)."]}